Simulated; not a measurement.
{"formula": "LiBO2", "space_group": "I-42d", "property": "electric field gradients and quadrupole couplings", "method": {"name": "r²SCAN", "program": "dft", "known_error": "In our tests on 74 crystals, 83 quadrupole couplings of various elements lay typically 10% from the measured ones, and within 25% four times in five, though small ones can be far off."}, "notes": ["The gradients are for atoms at rest. Vzz is the tensor's principal value of largest size. A coupling is the size of eQVzz/h, for the isotope's tabulated quadrupole moment Q (Stone, IAEA, INDC(NDS)-0833, 2021).", "The remaining notes are on the crystal's structure and ground state.", "The measured crystal that matches it was made under high pressure, and may be only metastable at normal pressure.", "The gap in r²SCAN is typically 20 to 30% too narrow, by our tests."], "values": {"sites": {"Li": {"Vzz_1e21_V_per_m2": 0.22, "asymmetry": 0.0, "isotope": "7Li", "quadrupole_coupling_size_MHz": 0.208, "highest_NQR_line_MHz": 0.104}, "B": {"Vzz_1e21_V_per_m2": 0.012, "asymmetry": 0.0, "Vzz_axis": "along c", "isotope": "11B", "quadrupole_coupling_size_MHz": 0.012, "highest_NQR_line_MHz": 0.006}, "O": {"Vzz_1e21_V_per_m2": 9.43, "asymmetry": 0.47, "isotope": "17O", "quadrupole_coupling_size_MHz": 5.84, "highest_NQR_line_MHz": 1.68}}}, "structure": {"cell": {"a": 4.177, "c": 6.535}, "sites": [["Li", "4a", 0, 0, 0], ["B", "4b", 0, 0, 0.5], ["O", "8d", 0.3412, 0.25, 0.125]], "relaxed_in": "r²SCAN", "starting_structure": "a measured one from the Crystallography Open Database"}, "ground_state": {"method": "r²SCAN", "program": "dft", "energy_above_hull_meV_per_atom": 0, "magnetic_order": "none"}, "notes_on_the_results": {"notes": ["By Löwdin's projections, B's p orbital along the axis of Vzz holds 0.60 electrons, and the two across it 0.60 each on average. These counts move charge from anions to cations, so they compare only between sites with like neighbours, and to about 0.03 electron. In our tests an imbalance of under 0.2 electron followed the gradient poorly."]}, "run_times": {"this_property": ["r²SCAN single point with electric field gradients (8 atoms, 9×9×9 k-mesh): 6 s on 4 vCPUs (AMD EPYC).", "r²SCAN single point (8 atoms, 9×9×9 k-mesh): 8 s on 4 vCPUs (AMD EPYC).", "Together these used 56 vCPU-seconds."]}}